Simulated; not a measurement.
{"formula": "BiHgTeI", "space_group": "P3m1", "property": "effective masses", "method": {"name": "r²SCAN+rVV10 without spin–orbit coupling or phonons, as the bare bands' conductivity masses, averaged over each edge's carriers at 300 K", "program": "The DFT code and BoltzTraP2 26.3.1", "known_error": "In our tests on two lead chalcogenides, of whose gaps spin–orbit coupling takes much, masses without it were about four times the measured ones or more."}, "notes": ["A carrier's mass is the harmonic mean over directions.", "The distance to the next band is the least at one k-point, among the states within 0.1 eV of the edge.", "The remaining notes are on the crystal's structure and ground state.", "The ground state's two gaps alone don't show whether spin–orbit coupling has inverted the bands.", "Without spin–orbit coupling, the gap in r²SCAN+rVV10 of a compound of Pb, Bi or Po can be far wider than the real one, as it is in PbTe and Bi₂Te₃.", "With spin–orbit coupling a gap in r²SCAN+rVV10 is usually too narrow, unless the bands are inverted, so it needn't be nearer the real one than the gap without."], "caution": "Some of these results are doubtful; see the notes after them.", "values": {"electron_mass_mₑ": 0.28, "electron_masses_by_direction_mₑ": {"in the ab plane": 0.22, "along c": 0.64}, "electron_density_of_states_mass_mₑ": 0.29, "effective_density_of_conduction_states_at_300_K_per_cm3": 4e+18, "conduction_bottom_at": "Γ", "distance_to_the_next_conduction_band_eV": 0.45, "hole_mass_mₑ": 0.79, "hole_masses_by_direction_mₑ": {"in the ab plane": 1.3, "along c": 0.45}, "hole_density_of_states_mass_mₑ": 1.5, "effective_density_of_valence_states_at_300_K_per_cm3": 4.8e+19, "valence_top_at": "Γ", "distance_to_the_next_valence_band_eV": 0.86}, "structure": {"cell": {"a": 4.305, "c": 10.152}, "sites": [["Bi", "1a", 0, 0, 0], ["Hg", "1b", "1/3", "2/3", 0.437], ["Te", "1c", "2/3", "1/3", 0.1714], ["I", "1b", "1/3", "2/3", 0.7913]], "relaxed_in": "r²SCAN+rVV10", "starting_structure": "a calculated one from the Alexandria database"}, "ground_state": {"method": "r²SCAN+rVV10", "program": "dft", "energy_above_hull_meV_per_atom": 107, "magnetic_order": "none"}, "notes_on_the_results": {"notes": ["Spin–orbit coupling, which is left out, takes much of HSE06's gap, so the real masses may be far from these, and even several times lighter.", "Spin–orbit coupling may invert these bands, which would make these masses false."]}, "run_times": {"this_property": ["r²SCAN+rVV10 single point with band energies, 4 runs (4 atoms, 81 k-points): from 8 s (bands at 1 k-point) to 23 s (bands at 217 k-points) on 4 vCPUs (Intel Xeon), summing to 53 s.", "r²SCAN+rVV10 single point with band energies, 3 runs (4 atoms, 81 k-points): from 7 s (bands at 256 k-points) to 13 s (bands at 320 k-points) on 16 vCPUs (Intel Xeon), summing to 29 s.", "BoltzTraP2, band interpolation and Boltzmann transport (4 atoms, 2 bands, 544 irreducible k-points): 37 s on 4 vCPUs (AMD EPYC).", "Together these used 14 vCPU-minutes."]}}